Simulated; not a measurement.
{"formula": "Sr17Ta10S42", "space_group": "P1", "property": "refractive index and optical absorption", "method": {"name": "r²SCAN+rVV10 by independent particles, moved to HSE06's gap, without excitons, local fields, phonons or spin–orbit coupling", "program": "dft", "known_error": "In our tests on 54 crystals with direct gaps over 1.2 eV, it missed the refractive index measured below the gap by 3% on average, while Abbe numbers were about a quarter too high, and absorption near the edge was often only half the measured."}, "notes": ["The onsets share the error of HSE06's gap. In our tests on 150 semiconductors to which it gave 1 to 4 eV, HSE06 missed the measured gap by 0.3 eV on average, and was up to about 1 eV too narrow in ionic ones.", "Coordinates of k are in the reciprocal axes of the conventional cell.", "The remaining notes are on the crystal's structure and ground state.", "The gap in r²SCAN+rVV10 is typically 20 to 30% too narrow, by our tests."], "caution": "Some of these results are doubtful; see the notes after them.", "structure": {"cell": {"a": 12.15, "b": 12.211, "c": 12.19, "alpha": 96.24, "beta": 96.29, "gamma": 96.3}, "sites": [["Sr", "1a", 0, 0, 0], ["Sr", "1a", -0.0004, 0.1472, 0.3912], ["Sr", "1a", 0.0325, 0.6678, 0.8065], ["Sr", "1a", 0.2208, 0.6324, 0.1474], ["Sr", "1a", 0.2343, 0.7803, 0.5255], ["Sr", "1a", 0.3191, 0.4637, 0.7044], ["Sr", "1a", 0.3218, 0.3352, 0.3377], ["Sr", "1a", 0.3697, 0.0156, 0.1539], ["Sr", "1a", 0.5313, 0.4501, 0.0568], ["Sr", "1a", 0.5344, 0.0983, 0.8388], ["Sr", "1a", 0.5585, 0.966, 0.4731], ["Sr", "1a", 0.6568, 0.8088, 0.0425], ["Sr", "1a", 0.6701, 0.6832, 0.6856], ["Sr", "1a", 0.6832, 0.3239, 0.4737], ["Sr", "1a", 0.8537, 0.7736, 0.372], ["Sr", "1a", 0.8911, 0.4304, 0.1799], ["Sr", "1a", 0.903, 0.3027, 0.821], ["Ta", "1a", 0.1176, 0.8948, 0.2675], ["Ta", "1a", 0.1743, 0.2752, 0.9843], ["Ta", "1a", 0.2958, 0.0833, 0.4698], ["Ta", "1a", 0.3357, 0.773, 0.8271], ["Ta", "1a", 0.4965, 0.6135, 0.3268], ["Ta", "1a", 0.6178, 0.3962, 0.7715], ["Ta", "1a", 0.674, 0.1134, 0.1471], ["Ta", "1a", 0.8082, 0.5849, 0.959], ["Ta", "1a", 0.8375, 0.9521, 0.6503], ["Ta", "1a", 0.9941, 0.4512, 0.4861], ["S", "1a", 0.004, 0.2484, 0.0479], ["S", "1a", 0.071, 0.7131, 0.3112], ["S", "1a", 0.0779, 0.3857, 0.3385], ["S", "1a", 0.1146, 0.9682, 0.4746], ["S", "1a", 0.1212, 0.5705, 0.6052], ["S", "1a", 0.1462, 0.343, 0.8198], ["S", "1a", 0.1608, 0.85, 0.0857], ["S", "1a", 0.1893, 0.856, 0.7645], ["S", "1a", 0.1908, 0.1034, 0.2695], ["S", "1a", 0.2371, 0.1087, 0.9617], ["S", "1a", 0.2425, 0.2475, 0.5417], ["S", "1a", 0.2685, 0.6211, 0.9034], ["S", "1a", 0.2922, 0.4017, 0.1088], ["S", "1a", 0.3257, 0.8906, 0.3434], ["S", "1a", 0.3266, 0.5862, 0.3864], ["S", "1a", 0.3859, 0.0155, 0.6196], ["S", "1a", 0.4166, 0.7078, 0.6775], ["S", "1a", 0.4559, 0.8989, 0.9485], ["S", "1a", 0.4553, 0.3226, 0.8339], ["S", "1a", 0.4622, 0.1613, 0.3938], ["S", "1a", 0.4729, 0.6762, 0.1582], ["S", "1a", 0.5259, 0.1972, 0.0855], ["S", "1a", 0.5401, 0.4566, 0.608], ["S", "1a", 0.556, 0.4433, 0.3027], ["S", "1a", 0.6, 0.59, 0.8854], ["S", "1a", 0.6108, 0.9646, 0.2301], ["S", "1a", 0.6222, 0.7341, 0.4459], ["S", "1a", 0.6652, 0.9299, 0.7092], ["S", "1a", 0.6734, 0.2312, 0.6936], ["S", "1a", 0.733, 0.3788, 0.9629], ["S", "1a", 0.7484, 0.0477, 0.9941], ["S", "1a", 0.7638, 0.624, 0.1426], ["S", "1a", 0.7932, 0.2327, 0.2745], ["S", "1a", 0.8109, 0.5091, 0.7535], ["S", "1a", 0.8088, 0.011, 0.4791], ["S", "1a", 0.8422, 0.5265, 0.4177], ["S", "1a", 0.8482, 0.768, 0.916], ["S", "1a", 0.8972, 0.781, 0.6241], ["S", "1a", 0.9278, 0.3048, 0.5686], ["S", "1a", 0.9348, 0.9367, 0.2211], ["S", "1a", 0.9611, 0.0691, 0.7696], ["S", "1a", 0.9914, 0.5457, 1.0024]], "relaxed_in": "r²SCAN+rVV10", "starting_structure": "a calculated one from the Materials Project"}, "values": {"refractive_index_at_long_wavelengths": 2.38, "electronic_permittivity": 5.65, "refractive_index_at_589_nm": 2.56, "refractive_index_at_589_nm_by_polarisation": {"at 22° from c": 2.54, "at 40° from a": 2.57, "at 39° from b": 2.59}, "birefringence_at_long_wavelengths": 0.034, "birefringence_at_589_nm": 0.048, "abbe_number": null, "onset_of_direct_absorption_at_1_per_μm_eV": 2.74, "onset_above_band_gap_eV": 0.06, "onset_of_direct_absorption_at_10_per_μm_eV": 3.05, "direct_absorption_at_589_nm_per_μm": 0, "efficiency_of_an_ideal_solar_cell_0.5_μm_thick_by_direct_absorption_percent": 7.5}, "ground_state": {"method": "r²SCAN+rVV10", "program": "dft", "energy_above_hull_meV_per_atom": 0, "magnetic_order": "none"}, "notes_on_the_results": {"notes": ["Every transition is moved up by 0.61 eV, which makes the least direct gap 2.70 eV, as in HSE06. The band gap in HSE06 is 2.68 eV, and without phonons nothing is absorbed between the two. The calculated cell is nearly 3 copies of a smaller one, whose bands it folds together, so the least direct gap here may be an indirect gap of that smaller cell.", "The transition across r²SCAN+rVV10's least direct gap, at the zone-boundary point k = (0.5, 0, −0.5) in this cell's folded zone, is weak: its Kane energy 2|p|²/m is 0.05 eV, as a mean over polarisations. That is summed over the 2 transitions within about 0.03 eV of the lowest. The first transition at that point whose mean Kane energy is 1 eV or more lies 0.68 eV higher.", "Some polarisation reaches 1 per μm at 2.71 eV, and at 2.92 eV all of them do, a spread of 0.21 eV. The first polarisation lies at 24° from a and the last at 32° from c, 79° apart. In between, the strongest absorption falls back to 1.9 per μm, at 2.80 eV.", "Up to 10 eV, the mean ε₂, smoothed by 0.1 eV, has peaks of 6.4 at 5.9 eV and 5.7 at 8.0 eV.", "The mean index rises by 0.2023 from 656 to 486 nm, for an Abbe number of 7.7, which doesn't count, since the crystal absorbs at or near those wavelengths.", "Sunlight (AM1.5G) offers 4.2 mA/cm² above the band gap of 2.68 eV, of which a film 500 nm thick on a mirror, with no reflection at its front, absorbs 3.4. With only the radiative loss of a perfect absorber with that gap, a film's efficiency would be 7.5%.", "Spin–orbit coupling, which is left out, narrows the band gap by 0.06 eV, and may move the onsets by as much.", "The remaining notes are on the crystal's structure and ground state.", "Learned potentials relaxed some other structures of this formula and put them higher, and DFT didn't calculate them, so one may still be lower."]}, "run_times": {"this_property": ["HSE06 single point with band energies (69 atoms, 2 k-points, bands at 7 k-points): 1.7 min on 32 vCPUs (AMD EPYC).", "r²SCAN+rVV10 single point with independent-particle optics (69 atoms, 12 k-points, 729 bands, k·p interpolation between the k-points): 3.3 min on 16 vCPUs (AMD EPYC).", "r²SCAN+rVV10 single point with independent-particle optics (69 atoms, 12 k-points, 1 k-point for the optics, 254 empty bands): 5.9 min on 16 vCPUs (Intel Xeon).", "Together these used 3.4 vCPU-hours."]}}